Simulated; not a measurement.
{"formula": "Y5Ni2Ga", "space_group": "I4/mcm", "property": "a calculation that gave no result", "of": {"calculation": "the spins' linear response", "settings": {"transition": "Curie", "functional": "r2SCAN"}}, "method": {"name": "the spins' linear response, for the crystal as relaxed in r²SCAN", "program": "dft"}, "caution": "The crystal's structure or ground state is in some doubt; see the notes after the results.", "structure": {"cell": {"a": 7.609, "c": 13.082}, "sites": [["Y", "4c", 0, 0, 0], ["Y", "16l", 0.1625, 0.6625, 0.1392], ["Ni", "8h", 0.3764, 0.8764, 0], ["Ga", "4a", 0, 0, 0.25]], "relaxed_in": "r²SCAN", "starting_structure": "a calculated one from the Alexandria database"}, "ground_state": {"method": "r²SCAN", "program": "dft", "energy_above_hull_meV_per_atom": 25, "magnetic_order": "ferromagnetic", "kind_of_order_is_decided_in_this_method": false}, "notes_on_the_results": {"notes": ["The calculation in r²SCAN gave no ordering temperature. The response couldn't be completed, as happens where a moment dies on the finer mesh or the state is unstable, so there are no values.", "The remaining notes are on the crystal's structure and ground state.", "The magnetic order is undecided, since the lowest states are too close to rank with confidence. DFT often gives a metal weak moments that the real one lacks, so this one's may not be real."]}, "run_times": {"this_calculation": ["r²SCAN single point (16 atoms, 36 k-points, spin-polarised, light settings): 23 s on 4 vCPUs (AMD EPYC).", "r²SCAN single point with exchange couplings, stopped by an error (16 atoms, 245 k-points, spin-polarised): 69 s on 16 vCPUs (AMD EPYC).", "Together these used 20 vCPU-minutes."]}}